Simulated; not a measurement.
{"formula": "Pb4Zr2Sb2O13", "space_group": "Imm2", "property": "Mössbauer parameters", "of": {"nucleus": "121Sb"}, "method": {"name": "r²SCAN", "program": "dft", "known_error": "In our tests its isomer shifts missed 16 measured ones by 0.5 mm/s on average, and its quadrupole couplings missed 83 measured ones of various elements, three of them Sb's, by 10% in the median."}, "notes": ["The parameters are for atoms at rest. Velocities are for the γ ray of 37.13 keV. The coupling is eQVzz, for the ground level's tabulated quadrupole moment Q of −543 mb (Stone, IAEA, INDC(NDS)-0833, 2021).", "The isomer shift is against InSb, from the density at the nucleus by a straight line that is fitted to the measured shifts of 16 sites. In our tests that line put InSb itself at +0.47 mm/s, and not at zero. How well it ranks similar crystals hasn't been tested.", "Spin–orbit coupling is left out, which can move the gradients at and beside Pb and Sb. In our tests it moved some heavy elements' by next to nothing, and Bi's in Bi₂Se₃ by over half.", "The remaining notes are on the crystal's structure and ground state.", "The gap in r²SCAN is typically 20 to 30% too narrow, by our tests.", "With spin–orbit coupling a gap in r²SCAN is usually too narrow, so it needn't be nearer the real one than the gap without."], "values": {"sites": {"Sb": {"isomer_shift_mm_per_s": 8.41, "quadrupole_coupling_mm_per_s": -3.44, "Vzz_1e21_V_per_m2": 7.84, "asymmetry": 0.16, "Vzz_axis": "towards a neighbouring O"}}}, "structure": {"cell": {"a": 7.544, "b": 7.581, "c": 10.687}, "sites": [["Pb", "4c", 0.2455, 0, 0], ["Pb", "4d", 0, 0.251, 0.2531], ["Zr", "4d", 0, 0.2518, 0.7529], ["Sb", "4c", 0.2505, 0, 0.5027], ["O", "2a", 0, 0, 0.1316], ["O", "2a", 0, 0, 0.4367], ["O", "2a", 0, 0, 0.8392], ["O", "2b", 0, 0.5, 0.0667], ["O", "2b", 0, 0.5, 0.6777], ["O", "8e", 0.2028, 0.313, 0.8792], ["O", "8e", 0.2053, 0.1885, 0.6265]], "relaxed_in": "r²SCAN", "starting_structure": "a calculated one from the Materials Project"}, "ground_state": {"method": "r²SCAN", "program": "dft", "energy_above_hull_meV_per_atom": 0, "magnetic_order": "none"}, "notes_on_the_results": {"notes": ["By Löwdin's projections, Sb's valence shell holds 0.98 s and 1.77 p electrons, of which the p orbital along the axis of Vzz holds 0.58 electrons, and the two across it 0.59 each on average. These counts move charge from anions to cations, so they compare only between sites with like neighbours, and to about 0.03 electron. In our tests an imbalance of under 0.2 electron followed the gradient poorly. In a few test crystals an s electron was worth about −19 mm/s of shift, and a p electron +1."]}, "run_times": {"this_property": ["r²SCAN single point with electric field gradients (21 atoms, 5×5×5 k-mesh): 34 s on 4 vCPUs (Intel Xeon).", "r²SCAN single point (21 atoms, 5×5×5 k-mesh): 52 s on 4 vCPUs (Intel Xeon).", "Together these used 5.7 vCPU-minutes."]}}